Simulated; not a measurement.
{"title": "A matched pair for the selective deposition of Ru: Ru(acac)₂(CO)₂, with SiMe₂(NMe₂)₂ as the inhibitor, on Cu(111) and on SiOCH", "precursor": "Ru(acac)₂(CO)₂ [bis(acetylacetonato)dicarbonylruthenium]", "inhibitor": "SiMe₂(NMe₂)₂ [bis(dimethylamino)dimethylsilane]", "co-reactant": "H₂ [hydrogen]", "series": ["Selective deposition: each precursor, after SiMe₂(NMe₂)₂ [bis(dimethylamino)dimethylsilane], on two surfaces. The first is bare Cu(111), and the second is methylated amorphous SiO₂ (a model of SiOCH), with 2.8 Si–CH₃ and 1.4 OH per nm²", "Selective deposition: Ru(acac)₂(CO)₂ [bis(acetylacetonato)dicarbonylruthenium], after each inhibitor, on two surfaces. The first is bare Cu(111), and the second is methylated amorphous SiO₂ (a model of SiOCH), with 2.8 Si–CH₃ and 1.4 OH per nm²"], "method": "Plane-wave PAW DFT, on periodic slabs. Learned potentials quenched any glass and proposed the poses and paths, and r²SCAN+rVV10 refined the lowest, so it gives the structures, bond lengths and charges. The other functionals' energies are single points on those structures, with hybrids only where the slab has a gap. A lower pose or path may exist, and only a few sorts of first reaction were searched. On a layer those were up to three sorts at what is left of the surface, and one attack on the inhibitor.", "known_errors": "Such calculations failed our test of whether they predict a measured selectivity. A kinetic rule, which we fixed beforehand, turned their energies into a call of growth on one surface, on the other, or with no selectivity. It was right for 22 of 50 published cases (44%), where always saying “no selectivity” is right for 25. Of the 25 selective cases it got 6 and had 3 backwards, and it called 9 of the other 25 selective. Where all the functionals agreed it was right for 19 of 38. On 24 further cases it got 11, as does that same guess. This tests the slabs, the energies and that rule together, and says nothing of any one energy's accuracy. The simpler comparisons of rates that are given here weren't tested themselves, and neither they nor the methods' agreement should be read as a forecast of whether or where a film grows. Each surface is one small, ideal patch, which is taken to stay as it is. A rate is that of the most reactive site that was found, however scarce, so a face with few such sites can seem as reactive as one with many. Steps, grain boundaries, dirt, later reactions, the precursor's decomposition in the gas and the growth of nuclei are left out, so a ratio of first steps' rates isn't a film's selectivity. This method's transition states missed our check against measurements: r²SCAN+rVV10 put 18 of 19, mostly of small molecules on silicon and metals, lower against the gas than experiments do, and was off by 0.38 eV on average (76% of their mean size, or 3.7 decades in a rate at 250 °C), and rev-vdW-DF2 by 0.30 eV (59%). A second check judged r²SCAN+rVV10's mean errors by pass marks that we fixed beforehand. Its measurements are mostly of small molecules, and its desorptions mostly of weakly bound ones, near 200 K. The 55 free-energy barriers to desorption from metals were 22% off, mostly too high, which passes, but is no better than guessing one value for all (rev-vdW-DF2 was 30% off, mostly too low, and misses). Without Au and Ag r²SCAN+rVV10's error is 32%, which would miss. The 31 on bare oxides and graphite were 18% off, which passes (rev-vdW-DF2 was 29% off, and misses). The 20 prefactors of desorption were 1.5 decades off, mostly too high, which only just passes, but is no better than guessing one value for all. The 16 free-energy barriers to a first reaction on metals were 26% off, mostly too low, which misses (rev-vdW-DF2 was 26% off, mostly too low, and misses). The 14 free-energy barriers to a layer's decomposition on metals were 51% off, mostly too high, which misses, and is no better than guessing one value for all (rev-vdW-DF2 was 50% off, and misses). The worst was four times too high, in a perfect layer that left its fragments no free site, and 3 more layers gave no value. The 10 chances that a precursor reacts at a collision were 4.2 decades off, too high in 8, which misses, and is no better than guessing one value for all (rev-vdW-DF2 was 4.0 decades off, too high in 8, and misses). About half of those references are our estimates from the dose that saturates a face, whereas the calculation is for its best site. The 12 chances that H₂ or CH₄ reacts at a collision with a metal were 1.6 decades off, too high in 12, which passes (rev-vdW-DF2 was 1.0 decades off, too high in 10, and passes). The 43 full layers' densities were 27% off, which misses. On metals the outcome was right for 42 of 43 molecules that react on heating, and 18 of 27 that leave whole, which misses. Another 5 of its slowest cases hadn't ended. No rate was checked for a precursor of Mo, Ru or Hf, on a native oxide, or for any precursor on a layer. The SiOCH slab may not be in its lowest form. ", "definitions": "Energies are electronic ones, in eV, with no zero-point term. A binding energy, a top and a reaction energy count from the surface and the molecule apart, and are negative where they lie lower. A reaction's top is its highest saddle, or what stands in for one, and its products may lie higher still. Its barrier is that top above the whole molecule's bound state, as it's given. No barrier was searched between that state and the gas or a path's start, so the desorption barrier is taken as the binding's size. A reaction's values are those of the site where its path was followed, and its product may lie lower at another. A table of the fastest reaction's rates takes each method's own fastest at each temperature. But on a layer each reaction's way in from the gas was followed too, and gives the top where it's the harder step. A layer's loss counts from the intact layer, with any co-reactant apart. It's that of one of the better-held molecules, so a weaker one may go sooner, and the last ones later. A method that has no value for it is given r²SCAN+rVV10's in the fates. Those and the uptakes are a freshly dosed layer's, before any co-reactant. A star marks what is bound to the surface, and ·H a molecule or ligand that has taken up a hydrogen.", "rates": {"about": "Rates are by transition-state theory, from each named method's energies on r²SCAN+rVV10's structures, with a value for each temperature. The spread is the range of the methods' logarithms. rev-vdW-DF2 and optB88-vdW are close kin, so their agreement shows little. Gases are ideal, with their translation, rigid rotation, symmetry number and spin. Calculated vibrations are r²SCAN+rVV10's harmonic ones, of the whole molecule and of the surface's light atoms that it engages. A small imaginary one counts as real, and any under 50 cm⁻¹ is raised to that. Estimated vibrations come from a rule of ours, which turns a gas's rigid motions into soft vibrations and is fitted to calculated ones, so their prefactors are only typical ones. On 919 calculated states, most of them outside that fit, it misses the free energy's thermal part by 12% on average (about 13-fold in a rate at 280 °C), and by far more with bulky ligands, so it's shifted to match a like calculated state where there is one. For a bulky precursor that is bonded or reacting on an insulator's layer, that shift instead comes from fits of ours to how tightly its structure is held, made on about 4,000 calculated states. With each face left out in turn, they miss those states' thermal part by 5% on average (about threefold in a rate at 250 °C). They're less sure in the most crowded states, and at a top that is no saddle. Every site is taken to cover 0.2 nm², to match the calculated one, to ignore its neighbours and to trap each molecule that strikes it while it's empty. Desorption follows from that by detailed balance. “At once” marks a constant over kT/h, about 10¹³ s⁻¹, where this theory fails and no spread is given. A reaction's rate is how fast an unreacted site is converted for good, if that were its only reaction. A product can fall back until its by-product leaves, or until a further step uses it up, which is assumed to take a second. Only the time that a site spends unreacted is counted, so a rate can exceed that step's. A layer's group that leaves as a molecule counts as lost only once it's in the gas. An H atom that splits off an arriving molecule on a metal is assumed not to return. The rate includes the wait for a molecule, so it can't exceed the collisions, and methods that all reach that limit may still differ on the barrier. Tunnelling, other conformers and a weakly bound molecule's free gliding are left out, so the spread isn't the whole error. These are single steps on an ideal face, and not rates of growth.", "celsius": [150, 250, 350], "pressures_Pa": {"precursor": 10, "inhibitor": 100, "co-reactant": 100}}, "surfaces": {"Cu(111)": {"is": "bare Cu(111)", "work_function_eV": {"r²SCAN+rVV10": 4.94}}, "SiOCH": {"is": "methylated amorphous SiO₂ (a model of SiOCH), with 2.8 Si–CH₃ and 1.4 OH per nm²", "note": "This is one patch of 1.5 nm² of one glass, whose sites differ from each other and from other patches'. It has strained small rings, and hollows about 5 Å deep. Its methyls are all on top, where a real low-k film also has them inside, and often pores.", "slab's_band_edges_from_the_vacuum_eV": {"r²SCAN+rVV10": {"highest_filled": -7.73, "lowest_empty": -1.43}, "HSE06-D3(BJ)": {"highest_filled": -8.57, "lowest_empty": -1.24}}}}, "precursor_on_the_clean_surfaces": {"Cu(111)": {"cell": "1.48 nm², 108 atoms before the gas, 3×3 k-points and 540 eV", "doubts": ["Some of these results are doubtful; see the notes after them."], "whole_molecule": {"held_by": "3 bonds between its Ru and the face's Cu and 2 bonds between its O and the face's Cu", "shortest_distances_Å": {"its Ru to the face's Cu": 2.64, "its O to the face's Cu": 2.06}, "its_most_stretched_bond": "Ru–O, by 109%", "bader_charge_of_the_bound_molecule_e": -0.83, "binding_energy_eV": {"r²SCAN+rVV10": -1.9, "rev-vdW-DF2": -1.12, "optB88-vdW": -1.38, "spread": "0.78 eV (41%)"}, "vibrations": "calculated"}, "fastest_reaction_by_r²SCAN+rVV10_at_250_C": {"equation": "Ru(acac)₂(CO)₂ → Ru(acac)(CO)₂* + acac*", "doubts": ["Some of these results are doubtful; see the notes after them."], "sort": "scission of its Ru–acac bond", "lengths_at_its_top_Å": {"Ru–O, parting": 2.86}, "bader_charge_of_the_gas's_atoms_at_its_end_e": -1.14, "reaction_energy_eV": {"r²SCAN+rVV10": -2.13, "rev-vdW-DF2": -1.27, "optB88-vdW": -1.54, "spread": "0.86 eV (40%)"}, "vibrations": "calculated", "log10_prefactor_per_second_at_250_C": 12.6, "notes_on_the_results": {"doubts": ["By r²SCAN+rVV10 at 250 °C its product mostly falls back, so its rate rests on the assumed further step, and would be higher if that is quicker, as when its parts move apart on the metal or one of them desorbs.", "One of its bonds parts where no saddle was located, so its saddle is that of another stage.", "Its reaction energy is that of a lower form of the product, to which no way was calculated."]}}, "other_reactions": [{"equation": "Ru(acac)₂(CO)₂ → C₁₂H₁₃O₆Ru* + H*, by C–H scission", "doubts": ["Its top is the highest structure on the lowest way through all that DFT's search calculated, and may be no true saddle."], "r²SCAN+rVV10": {"reaction_energy_eV": -1.49}}], "notes_on_the_results": {"doubts": ["The bound molecule has a bond far longer than in the gas (Ru–O, by 109%), so it's only loosely called whole. Its binding, and the barriers that count from it, are those of a molecule that has already opened or partly come apart."]}}, "SiOCH": {"doubts": ["Some of these results are doubtful; see the notes after them."], "whole_molecule": {"held_by": "1 hydrogen bond between its O and the face's H", "shortest_distances_Å": {"its O to the face's H": 1.87}, "bader_charge_of_the_bound_molecule_e": 0.02, "binding_energy_eV": {"r²SCAN+rVV10": -1.08, "rev-vdW-DF2": -0.96, "optB88-vdW": -1.36, "HSE06-D3(BJ)": -1.18, "ωB97M-V": -1.18, "spread": "0.40 eV (37%)"}, "vibrations": "calculated", "desorption": {"log10_prefactor_per_second_at_250_C": 19.8, "log10_rate_constant_per_second": {"r²SCAN+rVV10": [8.1, 10.4, 11.9], "rev-vdW-DF2": [9.5, 11.5, 12.8], "optB88-vdW": [4.8, 7.7, 9.6], "HSE06-D3(BJ)": [6.9, 9.4, 11.0], "ωB97M-V": [7.0, 9.4, 11.1], "spread": [4.7, 3.8, 3.2]}}}, "fastest_reaction_by_r²SCAN+rVV10_at_250_C": {"equation": "O–H* + Ru(acac)₂(CO)₂ → O–Ru(acac)(CO)₂* + Hacac (one of its paths)", "sort": "exchange of its acac with the face's O–H", "lengths_at_its_top_Å": {"O–H, parting": 1.0, "H–O, forming": 1.51, "Ru–O, forming": 2.65}, "reaction_energy_with_the_by_product_in_the_gas_eV": {"r²SCAN+rVV10": 0.92, "rev-vdW-DF2": 0.84, "optB88-vdW": 0.69, "HSE06-D3(BJ)": 0.62, "ωB97M-V": 0.91, "spread": "0.30 eV (33%)"}, "the_same_with_the_product_settled_to_a_lower_form_which_the_rates_do_not_use_eV": {"r²SCAN+rVV10": 0.8, "rev-vdW-DF2": 0.74, "optB88-vdW": 0.52, "HSE06-D3(BJ)": 0.44, "ωB97M-V": 0.71, "spread": "0.36 eV (45%)"}, "desorption_barrier_of_the_by_product_eV": {"r²SCAN+rVV10": 1.42, "rev-vdW-DF2": 1.21, "optB88-vdW": 1.48, "HSE06-D3(BJ)": 1.22, "ωB97M-V": 1.48, "spread": "0.27 eV (19%)"}, "vibrations": "calculated", "log10_prefactor_per_second_at_250_C": 12.7}, "other_reactions": [{"equation": "O–H* + Ru(acac)₂(CO)₂ → O–Ru(acac)(CO)₂* + Hacac (one of its paths)", "doubts": ["Some of these results are doubtful; see the notes after them."], "r²SCAN+rVV10": {"reaction_energy_with_the_by_product_in_the_gas_eV": 1.14, "the_same_with_the_product_settled_to_a_lower_form_which_the_rates_do_not_use_eV": 0.84}, "notes_on_the_results": {"doubts": ["Its rate has the by-product leave before the product takes its settled form. If the two go together, the reaction may last more readily than its rate says, by up to 2.6 decades in r²SCAN+rVV10 at 250 °C."]}}, {"equation": "Ru(acac)₂(CO)₂ → Ru(acac)₂(CO)* + CO", "r²SCAN+rVV10": {"reaction_energy_with_the_by_product_in_the_gas_eV": 0.68}}], "notes_on_the_results": {"doubts": ["D3's coefficients for Ru switch near these structures, by a step of about 0.10 eV for each such atom, so HSE06-D3(BJ)'s values are less sure."]}}}, "inhibitor_on_the_clean_surfaces": {"Cu(111)": {"cell": "0.88 nm², 64 atoms before the gas, 4×4 k-points and 510 eV", "whole_molecule": {"held_by": "no bond or hydrogen bond, going by distances", "shortest_distances_Å": {"its N to the face's Cu": 2.35}, "its_most_stretched_bond": "Si–N, by 3%", "bader_charge_of_the_bound_molecule_e": 0.01, "binding_energy_eV": {"r²SCAN+rVV10": -1.16, "rev-vdW-DF2": -0.77, "optB88-vdW": -0.94, "spread": "0.39 eV (34%)"}, "vibrations": "calculated", "desorption": {"log10_prefactor_per_second_at_250_C": 19.7, "log10_rate_constant_per_second": {"r²SCAN+rVV10": [6.9, 9.4, 11.0], "rev-vdW-DF2": [11.5, "at once", "at once"], "optB88-vdW": [9.5, 11.5, 12.8], "spread": [4.6, null, null]}}}, "fastest_reaction_by_r²SCAN+rVV10_at_250_C": {"equation": "SiMe₂(NMe₂)₂ → C₆H₁₇N₂Si* + H*, by C–H scission", "doubts": ["Some of these results are doubtful; see the notes after them."], "sort": "scission of one of its C–H bonds", "lengths_at_its_top_Å": {"C–H, parting": 1.96}, "bader_charge_of_the_gas's_atoms_at_its_end_e": -0.38, "reaction_energy_eV": {"r²SCAN+rVV10": -0.47, "rev-vdW-DF2": -0.07, "optB88-vdW": -0.18, "spread": "0.40 eV (85%)"}, "vibrations": "calculated", "log10_prefactor_per_second_at_250_C": 14.9, "notes_on_the_results": {"doubts": ["By r²SCAN+rVV10 at 250 °C its H could return within a second, so its rate holds only if that H is carried off.", "Its reaction energy is that of a lower form of the product, to which no way was calculated."]}}, "other_reactions": [{"equation": "SiMe₂(NMe₂)₂ → SiMe₂(NMe₂)* + NMe₂*", "doubts": ["Some of these results are doubtful; see the notes after them."], "r²SCAN+rVV10": {"reaction_energy_eV": -0.65}, "notes_on_the_results": {"doubts": ["At 250 °C its product mostly falls back.", "Another proposed path, which might be lower, came to nothing in DFT.", "On its path the molecule comes near its periodic image, so the values include that contact.", "Its reaction energy is that of a lower form of the product, to which no way was calculated."]}}]}, "SiOCH": {"whole_molecule": {"held_by": "1 hydrogen bond between its N and the face's H", "shortest_distances_Å": {"its N to the face's H": 1.6}, "bader_charge_of_the_bound_molecule_e": 0.1, "binding_energy_eV": {"r²SCAN+rVV10": -0.92, "rev-vdW-DF2": -0.86, "optB88-vdW": -1.1, "HSE06-D3(BJ)": -0.95, "ωB97M-V": -0.9, "spread": "0.24 eV (26%)"}, "vibrations": "calculated", "desorption": {"log10_prefactor_per_second_at_250_C": 18.3, "log10_rate_constant_per_second": {"r²SCAN+rVV10": [8.5, 10.4, 11.6], "rev-vdW-DF2": [9.1, 10.8, 12.0], "optB88-vdW": [6.3, 8.6, 10.1], "HSE06-D3(BJ)": [8.0, 10.0, 11.3], "ωB97M-V": [8.6, 10.5, 11.7], "spread": [2.8, 2.2, 1.9]}}}, "fastest_reaction_by_r²SCAN+rVV10_at_250_C": {"equation": "O–H* + SiMe₂(NMe₂)₂ → O–SiMe₂(NMe₂)* + HNMe₂", "sort": "exchange of its NMe₂ with the face's O–H", "lengths_at_its_top_Å": {"O–H, parting": 1.72, "H–N, forming": 1.04, "Si–O, forming": 2.26}, "reaction_energy_with_the_by_product_in_the_gas_eV": {"r²SCAN+rVV10": -1.1, "rev-vdW-DF2": -1.01, "optB88-vdW": -1.2, "HSE06-D3(BJ)": -1.18, "ωB97M-V": -1.14, "spread": "0.19 eV (17%)"}, "desorption_barrier_of_the_by_product_eV": {"r²SCAN+rVV10": 0.42, "rev-vdW-DF2": 0.39, "optB88-vdW": 0.57, "HSE06-D3(BJ)": 0.47, "ωB97M-V": 0.46, "spread": "0.18 eV (43%)"}, "vibrations": "calculated", "log10_prefactor_per_second_at_250_C": 11.1}}}, "inhibitor_layers": {"Cu(111)": {"form": "a layer of SiC₆H₁₇N₂ from SiMe₂(NMe₂)₂, held by C–Cu bonds (SiMe₂(NMe₂)₂ → SiC₆H₁₇N₂* + ½ H₂)", "molecules_in_the_cell": 3, "molecules_per_nm2": 2.0, "height_Å": 6.1, "bonds_to_the_face": {"C–Cu": {"for_each_molecule": 1.7, "mean_Å": 2.16}, "N–Cu": {"for_each_molecule": 0.7, "mean_Å": 2.19}}, "share_of_the_face_hidden_from_above": 0.95, "widest_opening_from_above_Å": 1.1, "widest_opening_with_one_missing_Å": 5.5, "energy_of_adding_the_first_eV": {"r²SCAN+rVV10": -0.42, "rev-vdW-DF2": 0.03, "optB88-vdW": -0.05, "spread": "0.45 eV (107%)"}, "notes_on_the_results": {"doubts": ["By r²SCAN+rVV10 this form wouldn't be taken up in 100 s at 100 Pa and then stay for a second, between 100 and 300 °C, so the layer may not form.", "At 200 °C, with the inhibitor at 100 Pa and what it gives off at 0.1 Pa, this layer's free energy is about 1.4 eV a cell above that of the clean face, by r²SCAN+rVV10 and a lone molecule's thermal terms. So it would fill only with more of the inhibitor, or less of that gas."]}}, "SiOCH": {"form": "a layer of SiC₄H₁₂N from SiMe₂(NMe₂)₂, held by Si–O bonds, in place of some of the face's H (SiMe₂(NMe₂)₂ + H* → SiC₄H₁₂N* + C₂H₇N)", "doubts": ["Some of these results are doubtful; see the notes after them."], "molecules_in_the_cell": 1, "molecules_per_nm2": 0.7, "height_Å": 3.2, "bonds_to_the_face": {"Si–O": {"for_each_molecule": 1.0, "mean_Å": 1.64}}, "share_of_the_face_hidden_from_above": 0.26, "widest_opening_from_above_Å": 9.1, "face's_protons_left_in_the_cell": {"O–H": 1}, "energy_of_adding_the_first_eV": {"r²SCAN+rVV10": -1.12, "rev-vdW-DF2": -1.04, "optB88-vdW": -1.25, "HSE06-D3(BJ)": -1.21, "ωB97M-V": -1.17, "spread": "0.21 eV (19%)"}, "loss_by_H₂": {"equation": "C₄H₁₂NSi* + H₂ → C₄H₁₃NSi + H*", "reaction_energy_with_the_by_product_in_the_gas_eV": {"r²SCAN+rVV10": 1.63, "rev-vdW-DF2": 1.53, "optB88-vdW": 1.8, "HSE06-D3(BJ)": 1.63, "ωB97M-V": 1.66, "spread": "0.27 eV (17%)"}, "vibrations": "calculated", "log10_rate_per_molecule_per_second": {"r²SCAN+rVV10": [-27.3, -21.5, -17.5], "rev-vdW-DF2": [-25.9, -20.4, -16.6], "optB88-vdW": [-27.0, -21.2, -17.3], "HSE06-D3(BJ)": [-27.5, -21.6, -17.6], "ωB97M-V": [-28.9, -22.8, -18.6], "spread": [3.0, 2.4, 2.0]}}, "notes_on_the_results": {"doubts": ["The layer that we call full hides 26% of the face, not counting the face's own groups, and has an opening 9.1 Å wide. One more molecule can be added, and only our criterion on its energy stops the layer there."]}}}, "precursor_on_a_full_layer": {"Cu(111)": "It wasn't calculated, since this layer isn't shown to stay at any of these temperatures, by any of the methods.", "SiOCH": {"doubts": ["Some of these results are doubtful; see the notes after them."], "not_searched": ["The products of loss of its CO to the gas didn't keep their bonds as DFT relaxed them."], "whole_molecule": {"held_by": "no bond or hydrogen bond, going by distances", "shortest_distances_Å": {"its H to the face's Si": 3.06}, "height_of_its_Ru_above_the_undisturbed_layer's_highest_heavy_atom_Å": 0.8, "bader_charge_of_the_bound_molecule_e": -0.01, "binding_energy_eV": {"r²SCAN+rVV10": -0.82, "rev-vdW-DF2": -0.72, "optB88-vdW": -1.11, "HSE06-D3(BJ)": -0.9, "ωB97M-V": -0.89, "spread": "0.39 eV (48%)"}, "vibrations": "estimated", "desorption": {"log10_prefactor_per_second_at_250_C": 18.7, "log10_rate_constant_per_second": {"r²SCAN+rVV10": [10.3, 11.9, 13.0], "rev-vdW-DF2": [11.4, 12.8, "at once"], "optB88-vdW": [6.9, 9.1, 10.7], "HSE06-D3(BJ)": [9.3, 11.1, 12.3], "ωB97M-V": [9.4, 11.2, 12.4], "spread": [4.5, 3.7, null]}}}, "other_reactions": [{"equation": "[C₄H₁₂NSi]* + Ru(acac)₂(CO)₂ → [C₄H₁₂NSi]Ru(acac)₂(CO)* + CO, where the inhibitor's group is in square brackets", "r²SCAN+rVV10": {"reaction_energy_with_the_by_product_in_the_gas_eV": 0.47}}], "notes_on_the_results": {"doubts": ["D3's coefficients for Ru switch near these structures, by a step of about 0.10 eV for each such atom, so HSE06-D3(BJ)'s values are less sure."]}}}, "precursor_on_a_layer_with_one_molecule_missing": {"Cu(111)": "It wasn't calculated, since this layer isn't shown to stay at any of these temperatures, by any of the methods.", "SiOCH": "The cell holds one molecule, so this is the clean surface."}, "comparison": {"about": "These are calculated steps on ideal slabs, and no forecast of whether or where a film grows, even where the methods agree. A rule that we built on such steps called 22 of 50 published cases of selective deposition rightly (44%), where always saying “no selectivity” gets 25. What follows comes from the same states as the rates above. The precursor's uptake is how often an empty site gains it for at least a second. Where the bound molecule stays that long, every collision is assumed to count, less any that a calculated saddle before that state turns back. Otherwise it's the collisions times the chance of its likeliest reaction that leaves its central atom there. It has a range where a product can fall back or carry that atom off, or where the whole molecule, if it ignored its neighbours, would fill most sites but leaves within a second, as the further step that uses that state up takes a second or no time. Where r²SCAN+rVV10 has a by-product leave within that second, its calculated exit is the further step, and gives no range. By our own criterion the inhibitor stays where a lone molecule takes the layer's form within 100 s at 100 Pa, and then can't return to the gas within a second. A form that loses an H to a metal, or an acidic one to a bare metallic nitride's N or a metal's adsorbed O (whose hop to the metal is assumed), stays instead unless it's over 0.2 eV uphill in free energy, with that H adsorbed or gone as H₂ at 0.1 Pa, and always where we lack the H's energy. The layer is then taken to be complete, unless heat removes one of its molecules, or takes one over the top of a scission on a metal (other than a β hydrogen's), within a second, which may only thin it, and the precursor then has no rate. Nor has it where a form that wouldn't last crosses such a top, or loses one of two fragments other than H, sooner than it returns to the gas. Otherwise, where no form stays the surface is taken to be clean, though a few molecules may still break there, and where only another form does, whose layer wasn't calculated, the precursor has no rate. A layer is full by our own cut-off on what a further molecule gains, and a missing molecule's site is as it was before the inhibitor came. Further bonds, cross-links and reactions of a molecule's leftover ligands are left out, and only a few sorts of loss were searched. A form that has given off a by-product is assumed not to return, though on a hydroxylated oxide it might, by taking a neighbouring OH's proton.", "the_inhibitor's_fate": {"Cu(111)": {"r²SCAN+rVV10": ["has no known fate (its layer's energies and a lone molecule's disagree)", "doesn't stay", "doesn't stay"], "rev-vdW-DF2": ["doesn't stay", "doesn't stay", "doesn't stay"], "optB88-vdW": ["doesn't stay", "doesn't stay", "doesn't stay"]}, "SiOCH": {"note": "These leave out its decomposition, which has no calculated rate.", "r²SCAN+rVV10": ["stays", "stays", "stays"], "rev-vdW-DF2": ["stays", "stays", "stays"], "optB88-vdW": ["stays", "stays", "stays"], "HSE06-D3(BJ)": ["stays", "stays", "stays"], "ωB97M-V": ["stays", "stays", "stays"]}}, "log10_of_the_precursor's_uptake_on_Cu(111)_over_that_on_SiOCH": {"without the inhibitor": {"r²SCAN+rVV10": ["10.5 to 12.1", 10.6, 9.6], "rev-vdW-DF2": ["9.2 to 12.4", "5.4 to 11.4", "3.6 to 10.6"], "optB88-vdW": ["6.2 to 8.9", "4.5 to 7.9", "1.7 to 7.4"], "spread": [4.3, 6.1, 7.9]}}, "at_250_C": {"the inhibitor": "By r²SCAN+rVV10, on Cu(111) the inhibitor doesn't stay, and on SiOCH it stays. On SiOCH one more molecule would still lower the free energy, by about 0.5 eV, so a real layer may be denser, and may block better. On SiOCH the layer that we call full hides only 26% of the face, not counting any groups of the face's own. On SiOCH each of its molecules keeps a reactive group on its Si, whose further reactions are left out. On SiOCH no rate is given for the layer's loss by heat.", "without the inhibitor": "By r²SCAN+rVV10, on Cu(111) the precursor is taken up by reacting (Ru(acac)₂(CO)₂ → Ru(acac)(CO)₂* + acac*), at about 10^4 s⁻¹. On Cu(111) that uptake is an empty site's, but most sites hold the whole molecule, and so react at about 10^3 s⁻¹. On Cu(111) part of that reaction's way has no calculated top, so the rate may be too high. On SiOCH the precursor is taken up by reacting (O–H* + Ru(acac)₂(CO)₂ → O–Ru(acac)(CO)₂* + Hacac (one of its paths)), at about 10^-7 s⁻¹. Its calculated uptake is at least tenfold faster on Cu(111) by all 3 methods."}}}